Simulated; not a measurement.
{"formula": "SmS", "space_group": "Fm-3m", "property": "relaxed structure and ground state", "method": {"name": "revPBE", "program": "dft", "in_general": "The crystal is relaxed with density functional theory in a plane-wave PAW code, using revPBE, a GGA functional, with spin. DFT starts from a learned potential's guess (PET-MAD or PET-OMat) where that lies near the starting structure, and from the starting structure too where the guess goes far. A few collinear magnetic orders are tried wherever a moment survives, and the relaxation keeps the starting symmetry unless such an order lowers it. All this is at 0 K, for perfectly ordered crystals, without zero-point energy, spin–orbit coupling, a Hubbard U or long-range dispersion forces.", "caveats": ["The formation energy may be measured from another state of elemental Sm than the real one, which is trivalent (Temmerman et al., arXiv:cond-mat/0610263). With 4f in the valence, our tests mostly made that metal partly or wholly divalent.", "Sm's 4f electrons are in the valence, without spin–orbit coupling or multiplets, so its moment is a spin moment alone. The real Sm²⁺ ion has no moment in its ground state, since its orbital moment cancels its spin. So the magnetic order here isn't real, though in our tests with r²SCAN+U it moved the gap by 0.5 eV.", "The ground state's runs didn't search the filling of the open d or f shell, so a state of lower energy, perhaps with a gap, may have been missed.", "Its ground states have the 4f electrons of Sm in the valence, without multiplets, so a moment is a spin moment alone. The real Sm²⁺ ion has no moment in its ground state, since its orbital moment cancels its spin. So the magnetic order here isn't real, though in our tests with r²SCAN+U it moved the gap by 0.5 eV."]}, "notes": ["Sm's 4f electrons are in the valence, without spin–orbit coupling or multiplets, so its moment is a spin moment alone. The real Sm²⁺ ion has no moment in its ground state, since its orbital moment cancels its spin. So the magnetic order here isn't real, though in our tests with r²SCAN+U it moved the gap by 0.5 eV.", "The formation energy may be measured from another state of elemental Sm than the real one, which is trivalent (Temmerman et al., arXiv:cond-mat/0610263). With 4f in the valence, our tests mostly made that metal partly or wholly divalent."], "caution": "Some of these results are doubtful; see the notes after them.", "structure": {"cell": {"a": 5.88}, "sites": [["Sm", "4a", 0, 0, 0], ["S", "4b", 0.5, 0.5, 0.5]], "relaxed_in": "revPBE", "starting_structure": "a measured one from the Crystallography Open Database", "before_relaxation": {"space_group": "Fm-3m", "cell": {"a": 5.97}, "sites": [["Sm", "4a", 0, 0, 0], ["S", "4b", 0.5, 0.5, 0.5]]}}, "values": {"volume_Å3_per_atom": 25.41, "density_g_per_cm3": 5.96, "formation_energy_eV_per_atom": -2.098, "band_gap_eV": 0.0, "magnetic_order": "ferromagnetic", "net_spin_moment_μB_per_formula_unit": 5.95, "largest_atomic_spin_moment_μB": 5.67}, "measured": ["Measured at an unlisted temperature: a = 5.970 Å (Wyckoff, Crystal Structures, volume 1, 1963; COD 9008719). The relaxed volume is 4.5% smaller."], "notes_on_the_results": {"notes": ["Relaxed SmS: space group Fm-3m, 2 atoms in the primitive cell, 25.41 Å³ per atom, 5.96 g/cm³", "Neighbours: Sm has 6 S at 2.94 Å [SmS₆ octahedron]. S has 6 Sm at 2.94 Å.", "DFT ends in this structure both from the starting structure and from a learned potential's guess.", "Formation energy: −2.098 eV per atom, from rhombohedral Sm (space group R-3m, ferromagnetic in revPBE) and orthorhombic S₈ (space group Fddd).", "Magnetism: undecided, since the states that were compared may fill their orbitals differently. The results here are for the one that ends lowest, which is ferromagnetic, with a net moment of 5.95 μB per formula unit (μ₀M = 1.364 T). The pairs that S bridges at over 140° are Sm–S–Sm at 5.88 Å (180°). The moments within atomic spheres, whose radii are about 0.4 of each atom's shortest bond and so grow with it, are Sm 5.67, S −0.07 μB.", "This is the lowest state found from 13 collinear starts. On the structure relaxed from parallel spins, rougher runs with fewer k-points give the states these energies in meV per Sm, by the share of Sm–Sm pairs that are opposed: parallel, 0; 1/4 at 4.16 Å and half at 5.88 Å, +18.1; half at 4.16 Å and all at 5.88 Å, +42; 2/3 at 4.16 Å and none at 5.88 Å, +60. With each relaxed and with the full k-points, the best other state of short period lies 41 meV per Sm higher. An order that turns over less often, as with two layers up and two down, or unevenly, as with one spin in four, lies closer to parallel spins, at +17.6 meV per Sm with the full k-points, but isn't counted as the best other state. The list leaves out further states, from +64 up.", "In our runs on such 4f spins, the parallel order and the best opposed one mostly lie within a few meV, so a difference this large probably comes from another filling of the 4f orbitals. It isn't counted as a coupling of the spins, and the order is in doubt.", "Band gap (revPBE): none, so it is a metal. The density of states at the Fermi level, averaged over about 0.1 eV, is 4.03 per eV per atom. Its spin polarisation is 97%, in favour of the majority spin."], "on_the_method": {"caveats": ["In our runs on such 4f spins, the parallel order and the best opposed one mostly lie within a few meV, so a difference this large probably comes from another filling of the 4f orbitals. It isn't counted as a coupling of the spins, and the order is in doubt."]}}, "run_times": {"this_calculation": ["The learned potential PET-OMat, first guess at the structure, which DFT may not use (2 atoms): 8 s on 4 vCPUs (AMD EPYC).", "revPBE single point, 18 runs (spin-polarised): from 2 s (2 atoms, 6×6×6 k-mesh) to 54 s (8 atoms, 432 k-points, light settings) on 4 vCPUs (Intel Xeon), summing to 3.9 min.", "revPBE single point (8 atoms, 1,024 k-points, spin-polarised): 91 s on 16 vCPUs (Intel Xeon).", "revPBE relaxation, 4 runs (spin-polarised, 4 steps): from 8 s (2 atoms, 9×9×9 k-mesh) to 37 s (4 atoms, 392 k-points) on 4 vCPUs (Intel Xeon), summing to 87 s.", "revPBE relaxation, 2 runs (spin-polarised): 60 s (8 atoms, 196 k-points, 5 steps) and 65 s (4 atoms, 2,048 k-points, 4 steps) on 16 vCPUs (Intel Xeon).", "revPBE single point with band energies (2 atoms, 16×16×16 k-mesh, bands at 145 k-points, spin-polarised): 15 s on 4 vCPUs (Intel Xeon).", "Together these used 81 vCPU-minutes."]}}